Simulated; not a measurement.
{"formula": "Cu2HgSnTe3S", "space_group": "Cm", "property": "surface energy and work function", "of": {"face": "(1 1 0)", "terminations": ["half a plane of Hg, with Te at 0.52 Å beneath it as cut", "half a plane of Hg, with Te at 0.69 Å beneath it as cut"]}, "method": {"name": "r²SCAN+rVV10 on a slab", "program": "dft", "known_error": "In our r²SCAN tests, work functions were 0.2 eV too low on average and up to 0.7 (37 faces of 16 crystals), and five elements' mean surface energies within 21% of measurement; compounds' are untested."}, "notes": ["The surface stress is rough: in our test on one face of a metal, it went from 0.8 to 1.9 N/m with the mesh and the thickness.", "The cut leaves half of one plane on each side, and a face that ends in a whole plane can have very different values.", "The cut breaks 4.9 Cu–Te (2.56 to 2.62 Å), 3.7 Hg–Te (2.81 to 2.82 Å) and 1.2 Hg–S (2.63 Å) bonds per nm², for the two new faces together.", "The slab's two sides differ, so its energy and stress are their means, and any pair of numbers is in the order of the terminations.", "The slab is bare and stoichiometric. A learned potential (PET-OMat) chose its cut and starting positions, from which r²SCAN+rVV10 relaxed it, with its middle held. A reconstruction may have been missed, and no other thickness was tried.", "The values leave out spin–orbit coupling.", "The remaining notes are on the crystal's structure and ground state.", "r²SCAN+rVV10 puts Cu's and Ag's filled d levels too high, so such a compound's gap is typically 0.6 to 1.1 eV too narrow, and can close."], "caution": "Some of these results are doubtful; see the notes after them.", "structure": {"cell": {"a": 8.547, "b": 8.579, "c": 7.306, "beta": 125.2}, "sites": [["Cu", "4b", 0, 0.2237, 0], ["Hg", "2a", 0.4779, 0, 0.4662], ["Sn", "2a", 0.0054, 0, 0.4664], ["Te", "2a", 0.6053, 0, 0.1852], ["Te", "4b", 0.1349, 0.2475, 0.765], ["S", "2a", 0.1013, 0, 0.203]], "relaxed_in": "r²SCAN+rVV10", "starting_structure": "a calculated one from the Open Quantum Materials Database", "slab": {"atoms": 48, "thickness_A": 16.2, "surface_cell": {"a": 7.31, "b": 11.32, "gamma": 102.1}}}, "values": {"mean_surface_energy_J_per_m2": 0.46, "work_function_eV": null, "mean_tensile_surface_stress_averaged_over_directions_N_per_m": 0.2, "outer_atoms_move_out_from_slab_middle_A": [{"Hg": -1.06}, {"Hg": -1.44}]}, "ground_state": {"method": "r²SCAN+rVV10", "program": "dft", "energy_above_hull_meV_per_atom": 35, "magnetic_order": "none"}, "notes_on_the_results": {"notes": ["The crystal has next to no gap, but the slab has one of 0.26 eV, and its Fermi level is taken at the middle of that. So its levels are unreliable, and aren't given as values.", "Relaxing moves Hg atoms by up to 1.5 Å, so the values are of a face that has rearranged, and may no longer end as it was cut.", "Another cut of this face gives 0.53 J/m², as the mean of its two sides."]}, "run_times": {"this_property": ["The learned potential PET-OMat, first guess at the structure, which DFT may not use (8 atoms): 12 s on 4 vCPUs (AMD EPYC).", "The learned potential PET-OMat, screening and relaxations of candidate slabs, 3 runs (at most 112 atoms): from 46 s (1 face) to 3.4 min (13 faces) on 16 vCPUs (Intel Xeon), summing to 5.0 min.", "r²SCAN+rVV10 relaxation in a fixed cell, 5 runs (cell with vacuum): from 1.8 min (24 atoms, 30 k-points, 6 steps) to 6.2 min (48 atoms, 20 k-points, 12 steps) on 16 vCPUs (AMD EPYC), summing to 17 min.", "r²SCAN+rVV10 single point, 9 runs: from 20 s (8 atoms, 891 k-points) to 3.7 min (48 atoms, 40 k-points, cell with vacuum) on 16 vCPUs (AMD EPYC), summing to 17 min.", "r²SCAN+rVV10 single point (16 atoms, 520 k-points): 8 s on one H100 GPU.", "r²SCAN+rVV10 single point with band energies, 4 runs (cell with vacuum): from 1.9 min (24 atoms, 81 k-points, bands at 20 k-points) to 4.5 min (48 atoms, 40 k-points, bands at 17 k-points) on 16 vCPUs (AMD EPYC), summing to 13 min.", "Together these used 14 vCPU-hours and 8 s of an H100.", "These runs were for 5 cuts of its faces together."]}}